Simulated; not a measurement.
{"formula": "AgCuInGaTe4", "space_group": "I-4", "property": "point defect", "of": {"defect": "Ag vacancy"}, "method": {"name": "DD-RSH-CAM supercell at one k-point, with the atoms held where r²SCAN+rVV10 left them after a search in PBEsol, and corrected for its size", "program": "VASP 6.6.1, with our DFT code for the band gap and the permittivities, and pydefect 0.10.1 for the correction", "known_error": "This sort of defect wasn't checked systematically, but donors' levels deeper than 0.1 eV were 0.4 eV from measured ones on average, and anion vacancies' 0.2 eV."}, "notes": ["Charges from +1 to −1 were calculated, in a supercell of 48 atoms whose images lie 11.6 Å apart. There, at one mean-value k-point, away from Γ, VASP relaxed six defect structures with PBEsol, and then, with r²SCAN+rVV10, the best at each charge that the defect held. A relaxation stops, often at its first step in the second functional, once it is predicted to gain under 4 meV more in the first or 8 meV in the second, and that gain is counted. One that runs out of steps may have up to 50 meV left. The size correction (after Kumagai and Oba) uses a static permittivity of 12.8 to 13.4 by axis.", "A shallow level's depth isn't the hybrid's own, since the model takes its mass and permittivity from the study in r²SCAN.", "The remaining notes are on the crystal's structure and ground state.", "r²SCAN+rVV10 puts Cu's and Ag's filled d levels too high, so such a compound's gap is typically 0.6 to 1.1 eV too narrow, and can close.", "With spin–orbit coupling a gap in r²SCAN+rVV10 is usually too narrow, so it needn't be nearer the real one than the gap without."], "caution": "Some of these results are doubtful; see the notes after them.", "values": {"host_band_gap_eV": 1.4, "stable_charges": [0, -1], "transition_levels": [{"charges": "0/-1", "above_valence_band_eV": 0.03, "below_conduction_band_eV": 1.37, "kind": "shallow acceptor"}]}, "structure": {"cell": {"a": 6.256, "c": 12.25}, "sites": [["Ag", "2a", 0, 0, 0], ["Cu", "2c", 0, 0.5, 0.25], ["In", "2d", 0, 0.5, 0.75], ["Ga", "2b", 0, 0, 0.5], ["Te", "8g", 0.2241, 0.2581, 0.3744]], "relaxed_in": "r²SCAN+rVV10", "starting_structure": "a calculated one from the Materials Project"}, "ground_state": {"method": "r²SCAN+rVV10", "program": "our DFT code", "energy_above_hull_meV_per_atom": 5, "magnetic_order": "none"}, "notes_on_the_results": {"notes": ["VASP then ran DD-RSH-CAM on two of the defect's structures and on the perfect cell, with the atoms held. Those are the states that were stable in r²SCAN or might become so, and the hybrid hasn't tested any other charge. The valence-band top is the perfect cell's highest level, moved by r²SCAN's step from its k-point to the true top, and the gap of 1.4 eV is DD-RSH-CAM's by our DFT code. These values leave out spin–orbit coupling, which narrows the ground state's gap by 0.18 eV. DD-RSH-CAM's share of exact exchange falls from 100% at short range to 9% at long range, which is the inverse of the crystal's electronic permittivity, and is half way between at 0.4 Å. In our tests DD-RSH-CAM gives Cu₂O its measured gap, but makes those of CuCl, CuBr and CuI 0.5 to 0.8 eV too wide.", "As the Fermi level rises through the gap, the defect's charge goes from 0 to −1. (0/−1) is shallow: no deeper state of its hole was found, and a hydrogen-like model with a calculated band mass of 0.31 free-electron masses binds it by roughly 0.025 eV. No positive state was found to be stable in the gap.", "Counting from the valence-band top, the study from r²SCAN+rVV10's energies, in HSE06's gap of 1.1 eV, has (0/−1) shallow, about 0.025 eV from the valence-band top by a hydrogen-like model.", "At a charge of −1, its 4 nearest Te (at first 2.76 Å away) move about 0.2 Å inwards.", "In DD-RSH-CAM some of the charge is in a band at a charge of 0, so that state is left out.", "These further numbers aren't settled. A state at a charge of 0 isn't counted, since some of the charge is in a band. If it is counted, then by DD-RSH-CAM's own states, at 0 and −1, (0/−1) lies 0.06 eV above the valence-band top. The energy of so spread a hole depends on the cell. At its one k-point, the perfect crystal's highest filled level lies 0.19 eV below the valence-band top, and the hole gains up to 0.15 eV by exchange with itself."]}, "run_times": {"this_property": ["Our DFT code, r²SCAN DFPT permittivity and Born charges with their ground state (8 atoms, 144 k-points, further k-points of its own for the field's response): 2.1 min on 16 vCPUs (AMD EPYC).", "Our DFT code, RPA@r²SCAN dielectric matrix at one q-point with its ground state (8 atoms, 4 k-points, 1,000 empty bands, 150 eV screening cutoff): 26 s on 16 vCPUs (AMD EPYC).", "Our DFT code, DD-RSH-CAM single point (8 atoms, 75 k-points): 73 s on 16 vCPUs (AMD EPYC).", "Our DFT code, DD-RSH-CAM's screened stand-in single point with band energies (8 atoms, 75 k-points, bands at 1 k-point): 1.8 min on 16 vCPUs (AMD EPYC).", "Our DFT code, r²SCAN single point, 2 runs (8 atoms): 13 s (36 k-points) and 27 s (144 k-points) on 4 vCPUs (Intel Xeon Platinum 8488C).", "Our DFT code, r²SCAN single point with band energies, 3 runs (8 atoms): from 14 s (5×5×5 k-mesh, bands at 3 k-points) to 46 s (75 k-points, bands at 4 k-points) on 4 vCPUs, summing to 1.7 min.", "Our DFT code, HSE06 single point with band energies (8 atoms, 75 k-points, bands at 1 k-point): 69 s on 16 vCPUs (Intel Xeon).", "Our DFT code, r²SCAN DFPT Γ-point phonons, permittivity and Born charges with their ground state (8 atoms, 144 k-points, further k-points of its own for the field's response): 2.8 min on 16 vCPUs (Intel Xeon).", "pydefect, finite-size charge corrections, 6 runs: 2 to 3 s each on 4 vCPUs, summing to 15 s.", "Its runs, timed or not, include those on the perfect crystal, and the semilocal search for the defect's structures."]}}